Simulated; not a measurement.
{"formula": "CsErZnSe3", "space_group": "Cmcm", "property": "relaxed structure and ground state", "method": {"name": "vdW-DF2", "program": "VASP 6.6.1", "in_general": "The crystal is relaxed with density functional theory in VASP, a plane-wave PAW code, using vdW-DF2, a nonlocal van der Waals functional, with spin. DFT starts from a learned potential's guess (PET-MAD or PET-OMat) where that lies near the starting structure, and from the starting structure too where the guess goes far. A few collinear magnetic orders are tried wherever a moment survives, and the relaxation keeps the starting symmetry unless such an order lowers it. All this is at 0 K, for perfectly ordered crystals, without zero-point energy, spin–orbit coupling or a Hubbard U. VASP gives the energies, forces and stresses, and our own optimiser moves the atoms and the cell, with the stress corrected for the finite cutoff.", "caveats": ["Holding 4f in the core can leave false steps in formation energy against La and Lu, which keep it in the valence. We haven't measured them in vdW-DF2. A frozen 4f shell overstates the lanthanides' contraction. In our r²SCAN tests against measured cells, insulators' volumes were typically 2% too large with Pr or Nd and 1 to 2% too small with Dy to Tm, against 0.5% too large with Y, La or Lu.", "Our PAW files hold the 4f electrons of Er in the core, as those of a trivalent ion, so its 4f moments and levels are left out unless a method treats that shell by name."]}, "notes": ["Er is calculated as trivalent, with its 4f electrons held in the core, so their moment and levels are left out.", "Holding 4f in the core can leave false steps in formation energy against La and Lu, which keep it in the valence. We haven't measured them in vdW-DF2. A frozen 4f shell overstates the lanthanides' contraction. In our r²SCAN tests against measured cells, insulators' volumes were typically 2% too large with Pr or Nd and 1 to 2% too small with Dy to Tm, against 0.5% too large with Y, La or Lu."], "values": {"volume_Å3_per_atom": 32.53, "density_g_per_cm3": 5.13, "formation_energy_eV_per_atom": -1.47, "band_gap_eV": 1.86, "least_direct_gap_eV": 1.86, "magnetic_order_without_4f_moments": "none"}, "structure": {"cell": {"a": 4.276, "b": 16.301, "c": 11.199}, "sites": [["Cs", "4c", 0, 0.2588, 0.25], ["Er", "4a", 0, 0, 0], ["Zn", "4c", 0, 0.5431, 0.25], ["Se", "4c", 0, 0.9463, 0.25], ["Se", "8f", 0, 0.3823, 0.5548]], "relaxed_in": "vdW-DF2", "starting_structure": "a measured one from the Crystallography Open Database", "before_relaxation": {"space_group": "Cmcm", "cell": {"a": 4.117, "b": 15.816, "c": 10.857}, "sites": [["Cs", "4c", 0, 0.2589, 0.25], ["Er", "4a", 0, 0, 0], ["Zn", "4c", 0, 0.5405, 0.25], ["Se", "4c", 0, 0.9456, 0.25], ["Se", "8f", 0, 0.3819, 0.5566]]}}, "measured": ["Measured at 153 K: a = 4.117 Å, b = 15.816 Å and c = 10.857 Å (Mitchell et al., Inorganic Chemistry, 2002; COD 4317674). The relaxed volume is 10.4% larger. In the measured cell, the relaxed fractional coordinates put every atom within 0.05 Å of its measured place."], "notes_on_the_results": {"notes": ["Relaxed CsErZnSe₃: space group Cmcm, 12 atoms in the primitive cell, 32.53 Å³ per atom, 5.13 g/cm³", "Neighbours: Cs has 8 Se (2 at 3.73, 4 at 3.83 and 2 at 3.96 Å). Er has 6 Se (2 at 2.93 and 4 at 2.94 Å) [ErSe₆ octahedron, angles 87 to 93°]. Zn has 4 Se (2 at 2.50 and 2 at 2.66 Å) [ZnSe₄ tetrahedron, angles 107 to 122°]. Se1 has 2 Zn at 2.66 Å (107° apart), 2 Er at 2.93 Å and 2 Cs at 3.73 Å. Se2 has 1 Zn at 2.50 Å, 2 Er at 2.94 Å and 3 Cs (2 at 3.83 and 1 at 3.96 Å). The shortest Er–Zn distance is 3.59 Å.", "Formation energy: −1.470 eV per atom, from bcc Cs (space group Im-3m), hcp Er (space group P6_3/mmc), hcp Zn (space group P6_3/mmc) and trigonal Se (space group P3_121).", "Magnetism: no moments survive from a start with parallel spins. Er's 4f moment is left out, since its 4f electrons are held in the core.", "Band gap (vdW-DF2): 1.86 eV, direct, at Γ."]}, "run_times": {"this_calculation": ["The learned potential PET-OMat, first guess at the structure, which DFT may not use (12 atoms): 10 s on 4 vCPUs (AMD EPYC).", "VASP, vdW-DF2 single point, 2 runs (12 atoms): 62 s (20 k-points, spin-polarised, light settings) and 94 s (81 k-points) on 16 vCPUs.", "The learned potential PET-OMat, finite-difference Hessian to precondition DFT's relaxation (12 atoms): 15 s on 4 vCPUs (AMD EPYC).", "VASP, vdW-DF2 relaxation (12 atoms, 20 k-points, 4 steps): 2.6 min on 16 vCPUs (AMD EPYC).", "VASP, vdW-DF2 single point with band energies (12 atoms, 24 k-points, bands at 53 k-points): 3.2 min on 16 vCPUs (AMD EPYC).", "Together these used 2.3 vCPU-hours."]}}